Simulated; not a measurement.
{"material": "amorphous InGaZnO₄", "defect": "Nb in place of Ga", "method": "These results are calculated by density functional theory, in the hybrid HSE06 unless a key names another functional. The film is modelled by 6 periodic cells, with no surface, which were chosen from 8 for a low energy and a wide gap. First the learned potential PET-MAD-S 1.6 quenched them from the melt at about 60 K/ps, with springs to keep hot anions from pairing. r²SCAN then aged each by keeping whichever of over 100 local disturbances lowered it, and r²SCAN+rVV10 relaxed it to zero stress. Plain r²SCAN then relaxed its atoms once more. Each site is a random Ga atom of a cell. The film only relaxes about the defect, and isn't melted or annealed with it, so an impurity that was there during growth may be bonded otherwise. Our plane-wave PAW DFT code relaxed each charge at fixed volume and spin, first in r²SCAN (500 eV) from distorted starts and from the neighbouring charges' structures, and then in HSE06 (450 eV) from the best of those, at the k-point (¼, ¼, ¼), with Γ too for the band edges. Spin–orbit coupling and zero-point motion are left out. Charged cells have Kumagai and Oba's correction, and vertical levels that of Gake et al., both in our own code, with the film's dielectric constants from perturbation theory in r²SCAN, at Γ in one to three of its cells.", "known_error": "In our tests, mostly on vacancies, H and main-group guests in oxides and nitrides, a site's thermodynamic level in HSE06 moved by 0.05 eV in VASP at the same structures (root mean square), by 0.2 in a cell four times as large, and by 0.2 with 60% more starts, which moved a mean of six sites by 0.1. Most hardly moved, and a few by 1 eV or more. Those starts moved HSE06's vertical levels by 0.4 eV, and formation energies in both HSE06 and r²SCAN by 0.2, apart from two sites in Si₃N₄. Where we compared them, HSE06's gaps of such cells lay from about 1.5 eV under measured ones (SiO₂ and AlN) to about 1 over (Nb₂O₅), so whether a level near an edge is in a real film's gap isn't settled.", "check_against_measurements": "In HSE06, eleven vertical levels in amorphous oxides were 0.9 eV from measured absorption, photoemission and detrapping energies (root mean square), which misses our bar of 0.6, though an absorption also has the attraction that these leave out. The error in a change was 1.2 eV, against 2.1 for predicting none. HSE06's thermodynamic levels in two silicate glasses failed against redox potentials in melts: under 80% of pairs were in order, and changes were worse than predicting none. A melt compensates each charge and these cells don't, and the errors follow the defect's charge, by about 1 eV for each unit.", "definitions": "A level is the Fermi level at which two relaxed charges are equal in energy, whatever barrier lies between them. A vertical level keeps the atoms of its first charge, and has no attraction between electron and hole. Each method's edges are its own highest filled and lowest empty levels of the same cell with nothing added. They can be tail states, and they and the film's own traps can lie on the miscoordinated atoms that a fast quench leaves. U is the level at which a charge gains an electron less that at which it loses one. It is given only at sites where every carrier is on or beside the defect, and the spin on the Nb changes in both steps with no bond between anions made or broken, so its mean needn't be the difference of the mean levels. A carrier counts as spread if under about half of it lies in a sphere of 15 atoms' volume. So small a cell can't hold a shallow, hydrogen-like state. A state with no unpaired electron is spin-restricted. Each method has its own state of each charge, which is the lowest that it found, except that one with a spread carrier has to be 0.7 eV lower to count, and one with a carrier trapped elsewhere 0.5 eV. Charges that weren't tried can be lower, as the film itself can trap further carriers. A bond is any contact within 0.45 Å of the covalent radii's sum that no third atom bridges at over 80°. Formation energies have the Fermi level at the method's own valence edge, and exchange atoms with bcc Nb and α-Ga. They leave out what the glass itself gained, where undoing the defect shows a gain. If the Nb held all the change, its formal valence would be the charge plus 3. An atom's spin or share is that in its Voronoi cell.", "charges_tried": ["+2", "+1", "0", "−1"], "site": "6 of 6", "place_angstrom": [4.86, 7.73, 2.02], "bonds_of_the_Ga_that_was_there_in_r2scan": "O at 1.83, O at 1.83, O at 1.86, O at 1.88 Å", "the_host_cells_atoms_by_number_of_bonds_in_r2scan": {"Ga": {"4": 10, "5": 4, "6": 1}, "In": {"5": 8, "6": 7}, "O": {"3": 29, "4": 31}, "Zn": {"3": 1, "4": 10, "5": 4}}, "structure_before_relaxing_made_from_the_r2scan_host": {"lattice_angstrom": [[10.852, 0.009, 0.116], [0.005, 11.096, 0.023], [0.115, 0.02, 10.898]], "positions_angstrom": {"Ga1": [1.98, 8.16, 0.97], "Ga2": [5.51, 4.21, 3.62], "Ga3": [10.78, 1.68, 2.45], "Ga4": [3.16, 4.22, 8.77], "Ga5": [2.85, 0.72, 4.8], "Ga6": [7.01, 8.14, 6.9], "Ga7": [9.15, 3.21, 10.74], "Ga8": [-0.01, 5.17, 2.72], "Ga9": [3.76, 7.09, 9.47], "Ga10": [5.55, 5.18, 7.57], "Ga11": [4.9, 6.99, 5.09], "Ga12": [1.64, 10.48, 9.37], "Ga13": [3.97, 1.52, 7.95], "Ga14": [0.06, 2.41, 5.04], "In15": [0.74, 5.44, 10.12], "In16": [9.33, 0.13, 10.84], "In17": [3.83, 9.48, 6.91], "In18": [6.89, 8.58, 10.39], "In19": [1.81, 6.89, 6.87], "In20": [9.7, 8.4, 8.48], "In21": [9.42, 7.43, 0.89], "In22": [0.25, 2.29, 8.01], "In23": [10.63, 9.72, 3.07], "In24": [7.03, 9.74, 2.78], "In25": [8.84, 0.07, 5.67], "In26": [7.78, 1.88, 2.81], "In27": [2.65, 11.22, 1.82], "In28": [6.36, 1.34, 10.68], "In29": [6.59, 5.05, 0.94], "O30": [7.24, 0.03, 4.24], "O31": [2.4, 2.44, 8.46], "O32": [6.36, 2.83, 1.26], "O33": [9.89, 6.07, 4.13], "O34": [5.69, 9.21, 1.35], "O35": [6.45, 10.56, 9.72], "O36": [4.61, 5.48, 9.2], "O37": [4.25, 0.77, 0.54], "O38": [7.52, 0.29, 1.38], "O39": [4.84, 8.38, 10.06], "O40": [3.23, 7.75, 5.34], "O41": [2.32, 6.85, 10.66], "O42": [8.4, 1.73, 9.76], "O43": [2.53, 4.11, 10.57], "O44": [-0.14, 0.96, 6.41], "O45": [4.26, 1.05, 6.19], "O46": [8.71, 8.5, 2.8], "O47": [10.74, 3.49, 9.83], "O48": [7.59, 7.55, 8.59], "O49": [2.96, 8.03, 8.11], "O50": [9.97, 6.67, 9.68], "O51": [7.92, 4.44, 10.33], "O52": [2.38, 10.36, 5.8], "O53": [7.41, 1.24, 6.77], "O54": [4.79, 6.08, 1.21], "O55": [9.07, 9.21, 10.45], "O56": [1.63, 5.49, 5.31], "O57": [1.62, 2.02, 1.53], "O58": [10.26, 9.62, 5.09], "O59": [10.41, 0.04, 1.59], "O60": [4.02, 0.57, 3.37], "O61": [1.85, 5.41, 2.53], "O62": [0.33, 8.14, 1.71], "O63": [2.05, 2.44, 4.96], "O64": [2.31, 9.88, 11.06], "O65": [9.35, 2.55, 1.52], "O66": [4.03, 3.65, 2.54], "O67": [5.84, 9.59, 6.77], "O68": [3.09, 8.12, 2.42], "O69": [3.36, 10.88, 8.65], "O70": [6.24, 2.58, 4.07], "O71": [5.53, 6.85, 6.8], "O72": [7.85, 7.39, 5.49], "O73": [10.42, 3.55, 6.54], "O74": [10.58, 7.14, 6.85], "O75": [5.79, 7.75, 3.66], "O76": [4.19, 3.95, 7.16], "O77": [1.3, 11.23, 3.43], "O78": [8.48, 9.68, 7.24], "O79": [10.24, 5.44, 1.14], "O80": [9.61, 1.44, 4.08], "O81": [7.25, 4.56, 7.67], "O82": [7.41, 6.98, 0.69], "O83": [0.5, 0.83, 9.68], "O84": [4.46, 5.23, 4.71], "O85": [0.61, 9.52, 8.22], "O86": [7.01, 5.08, 3.0], "O87": [1.76, 5.32, 8.25], "O88": [5.48, 2.07, 8.86], "O89": [0.21, 3.41, 3.37], "Zn90": [6.93, 10.81, 7.91], "Zn91": [4.45, 10.25, 10.31], "Zn92": [3.23, 5.01, 1.14], "Zn93": [7.74, 6.73, 3.68], "Zn94": [10.51, 5.32, 5.87], "Zn95": [1.59, 2.38, 10.54], "Zn96": [7.19, 2.69, 8.01], "Zn97": [9.67, 7.8, 5.23], "Zn98": [2.2, 3.36, 3.05], "Zn99": [2.99, 4.13, 5.66], "Zn100": [5.96, 1.13, 5.34], "Zn101": [0.63, 10.22, 6.4], "Zn102": [4.82, 1.91, 2.2], "Zn103": [8.26, 5.74, 8.96], "Zn104": [2.43, 6.71, 3.83], "Nb105": [4.86, 7.73, 2.02]}}, "gap_in_hse06_ev": 2.77, "gap_in_r2scan_ev": 1.54, "levels": [{"charges": "+2/+1", "above_valence_edge_in_hse06_ev": null, "below_conduction_edge_in_hse06_ev": null, "notes_on_hse06": ["Here there is no value, as a carrier is spread over the cell at charge +1."]}, {"charges": "+1/0", "above_valence_edge_in_hse06_ev": null, "below_conduction_edge_in_hse06_ev": null, "notes_on_hse06": ["Here there is no value, as a carrier is spread over the cell at charge +1."]}, {"charges": "0/−1", "above_valence_edge_in_hse06_ev": null, "below_conduction_edge_in_hse06_ev": null, "notes_on_hse06": ["Here there is no value, as a carrier is spread over the cell at charge −1."]}, {"charges": "+2/0", "above_valence_edge_in_hse06_ev": 3.02, "below_conduction_edge_in_hse06_ev": -0.25, "above_valence_edge_in_r2scan_ev": 2.0, "notes_on_hse06": ["Here it lies above the conduction edge, so charge 0 is at best metastable.", "Here a carrier lies mainly on the film's atoms beyond the defect's first neighbours at charge 0, in a trap that the film has anyway or that the defect made."]}], "states_in_hse06": [{"charge": "+2", "unpaired_electrons": 0, "lowest_of_the_charges_tried_at_fermi_levels": "throughout the gap", "formation_energy_in_r2scan_ev": -5.58, "correction_included_in_hse06_ev": 0.79, "bonds_of_the_added_Nb": "O at 1.85, O at 1.87, O at 1.87, O at 1.90, O at 2.27, O at 2.52 Å", "unpaired_electrons_tried_in_either_method": [0], "starts": {"HSE06": 1, "r²SCAN": 6}, "largest_force_ev_per_angstrom": 0.019, "relaxed_positions_of_atoms_that_moved_over_0.15_angstrom": {"In17": [3.86, 9.67, 6.94], "In24": [7.36, 9.87, 2.72], "O34": [5.91, 9.34, 1.42], "O39": [4.79, 8.27, 10.5], "O49": [3.17, 8.06, 8.06], "O56": [1.63, 5.39, 5.47], "O68": [3.26, 8.29, 2.14], "O72": [7.83, 7.5, 5.38], "O75": [5.59, 7.57, 3.56], "O82": [7.2, 7.07, 0.8], "Zn93": [7.89, 6.53, 3.76], "Zn104": [2.37, 6.46, 3.99], "Nb105": [5.0, 7.76, 1.8]}}, {"charge": "+1", "unpaired_electrons": 1, "carriers": "some spread over the cell", "bonds_of_the_added_Nb": "O at 1.85, O at 1.86, O at 1.87, O at 1.91, O at 2.28, O at 2.49 Å", "atoms_with_most_spin": [{"atom": "In16", "spin": 0.03, "from_the_added_atom_angstrom": 5.8, "bonds": "O at 2.04, O at 2.09, O at 2.16, O at 2.21, O at 2.27 Å"}], "unpaired_electrons_tried_in_either_method": [1], "starts": {"HSE06": 2, "r²SCAN": 8}, "largest_force_ev_per_angstrom": 0.019, "relaxed_positions_of_atoms_that_moved_over_0.15_angstrom": {"In17": [3.86, 9.65, 6.93], "In24": [7.37, 9.88, 2.71], "O34": [5.89, 9.35, 1.43], "O39": [4.79, 8.27, 10.5], "O49": [3.17, 8.05, 8.07], "O56": [1.62, 5.4, 5.48], "O68": [3.26, 8.28, 2.15], "O75": [5.59, 7.57, 3.57], "O82": [7.18, 7.07, 0.81], "Zn93": [7.89, 6.57, 3.72], "Zn104": [2.36, 6.47, 3.99], "Nb105": [5.0, 7.76, 1.8]}}, {"charge": "0", "unpaired_electrons": 0, "carriers": "some trapped elsewhere in the film", "formation_energy_in_r2scan_ev": -1.59, "bonds_of_the_added_Nb": "O at 1.83, O at 1.84, O at 1.90, O at 1.91, O at 2.27, O at 2.73 Å", "shortest_new_or_shortened_unbridged_contacts_between_the_films_cations": ["In23–Zn104 at 2.70 Å"], "trapped_pairs": [{"what": "a pair of electrons", "mainly_on": [{"atom": "Zn104", "share": 0.22, "from_the_added_atom_angstrom": 4.0, "bonds": "O at 1.98, O at 2.08, O at 2.11, In at 2.70 Å"}, {"atom": "In23", "share": 0.21, "from_the_added_atom_angstrom": 5.0, "bonds": "O at 2.14, O at 2.18, O at 2.18, O at 2.29, Zn at 2.70 Å"}]}], "other_minima": [{"uncorrected_energy_over_this_in_hse06_ev": 0.38, "unpaired_electrons": 0, "carriers": "some spread over the cell"}, {"uncorrected_energy_over_this_in_hse06_ev": 0.82, "unpaired_electrons": 2, "carriers": "some away from the defect"}, {"uncorrected_energy_over_this_in_hse06_ev": 0.85, "unpaired_electrons": 2, "carriers": "some away from the defect"}], "unpaired_electrons_tried_in_either_method": [0, 2], "starts": {"HSE06": 4, "r²SCAN": 13}, "largest_force_ev_per_angstrom": 0.024, "relaxed_positions_of_atoms_that_moved_over_0.15_angstrom": {"Ga1": [1.95, 8.27, 0.72], "Ga3": [10.82, 1.24, 2.59], "Ga9": [3.88, 7.07, 9.59], "Ga11": [4.67, 6.81, 5.16], "In16": [9.46, 0.15, 10.94], "In18": [6.96, 8.64, 10.27], "In19": [1.77, 6.98, 7.08], "In23": [11.18, 9.22, 3.27], "In24": [7.87, 9.88, 2.63], "In27": [2.8, 11.06, 1.86], "O30": [7.37, 0.08, 4.12], "O33": [9.84, 5.9, 4.22], "O34": [6.17, 9.23, 1.56], "O35": [6.29, 10.5, 9.62], "O37": [4.36, 0.68, 0.6], "O38": [7.54, 0.38, 1.24], "O39": [4.83, 8.32, 10.54], "O40": [3.16, 7.77, 5.5], "O46": [8.78, 8.07, 2.78], "O49": [3.12, 8.04, 8.24], "O51": [8.06, 4.48, 10.41], "O56": [1.63, 5.57, 5.5], "O57": [1.56, 1.76, 1.51], "O58": [10.13, 9.7, 5.07], "O59": [9.96, -0.37, 2.03], "O61": [1.84, 5.77, 2.65], "O62": [0.24, 8.33, 1.17], "O64": [2.35, 9.99, 10.87], "O65": [9.5, 2.26, 1.41], "O68": [3.28, 8.7, 2.01], "O75": [5.36, 7.54, 3.62], "O76": [4.11, 3.88, 7.3], "O82": [7.24, 6.97, 0.6], "O84": [4.53, 5.01, 4.91], "O85": [0.68, 9.44, 8.11], "O89": [0.36, 3.43, 3.36], "Zn91": [4.36, 10.29, 10.17], "Zn92": [3.08, 5.11, 1.32], "Zn93": [7.9, 6.49, 3.73], "Zn98": [2.21, 3.1, 3.0], "Zn104": [1.78, 7.13, 4.09], "Nb105": [4.98, 7.88, 1.85]}}, {"charge": "−1", "unpaired_electrons": 1, "carriers": "some spread over the cell", "bonds_of_the_added_Nb": "O at 1.83, O at 1.84, O at 1.90, O at 1.91, O at 2.27, O at 2.67 Å", "shortest_new_or_shortened_unbridged_contacts_between_the_films_cations": ["In23–Zn104 at 2.67 Å"], "atoms_with_most_spin": [{"atom": "In16", "spin": 0.04, "from_the_added_atom_angstrom": 5.8, "bonds": "O at 2.10, O at 2.16, O at 2.19, O at 2.21, O at 2.28 Å"}], "unpaired_electrons_tried_in_either_method": [1, 3], "starts": {"HSE06": 2, "r²SCAN": 16}, "largest_force_ev_per_angstrom": 0.025, "relaxed_positions_of_atoms_that_moved_over_0.15_angstrom": {"Ga1": [1.95, 8.26, 0.73], "Ga3": [10.81, 1.21, 2.58], "Ga5": [2.97, 0.8, 4.9], "Ga9": [3.88, 7.06, 9.59], "Ga11": [4.68, 6.82, 5.16], "In16": [9.46, 0.14, 10.93], "In18": [6.96, 8.64, 10.27], "In19": [1.76, 6.98, 7.08], "In23": [11.18, 9.19, 3.28], "In24": [7.87, 9.89, 2.63], "In27": [2.8, 11.05, 1.86], "O30": [7.37, 0.07, 4.13], "O33": [9.83, 5.9, 4.23], "O34": [6.16, 9.25, 1.56], "O35": [6.29, 10.5, 9.61], "O38": [7.54, 0.39, 1.23], "O39": [4.83, 8.32, 10.54], "O40": [3.16, 7.78, 5.5], "O46": [8.77, 8.07, 2.79], "O49": [3.14, 8.03, 8.24], "O51": [8.06, 4.49, 10.41], "O56": [1.62, 5.58, 5.5], "O57": [1.55, 1.76, 1.52], "O58": [10.13, 9.69, 5.08], "O59": [9.94, -0.4, 2.04], "O61": [1.84, 5.78, 2.65], "O62": [0.24, 8.32, 1.16], "O64": [2.36, 9.97, 10.86], "O65": [9.51, 2.26, 1.41], "O68": [3.28, 8.67, 2.01], "O75": [5.38, 7.54, 3.62], "O76": [4.1, 3.9, 7.29], "O82": [7.21, 6.98, 0.64], "O84": [4.52, 5.02, 4.89], "O85": [0.69, 9.42, 8.1], "O89": [0.35, 3.46, 3.38], "Zn91": [4.36, 10.28, 10.18], "Zn92": [3.07, 5.1, 1.33], "Zn93": [7.9, 6.49, 3.73], "Zn98": [2.2, 3.09, 3.0], "Zn104": [1.78, 7.14, 4.09], "Nb105": [5.0, 7.87, 1.85]}}]}